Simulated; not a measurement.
{"formula": "C13H19ClO3", "space_group": "P-1", "property": "relaxed structure and formation energy", "method": {"name": "r²SCAN+rVV10", "program": "dft", "known_error": "On molecular and organic crystals with hydrogen in our tests, none with a Hubbard U, it put 14 formation energies 0.1 eV per atom below their measured enthalpies, and made volumes 5% too small, on average. Its competing phases and elements may have used any of our builds. Put on one zero, their energies agreed within 0.13 meV per atom in nine of ten, but about one magnetic run in fifty ended in another state."}, "notes": ["The hull is built from a list of measured and predicted phases of these elements, in the same method. Most of those were relaxed by a learned potential and then loosely by DFT, which in a few left the potential's cell as it was.", "The formation energy leaves out zero-point energy, which matters with so much hydrogen.", "The cohesive energy is relative to free atoms, and not to free molecules.", "An organic compound can lie far above the hull and still keep, since its bonds change only over high barriers.", "The groups are judged by their atoms' distances, and leave out bonds to metals.", "A label such as C1 counts that element's sites, in the structure's order.", "The formation energy is relative to graphite, H₂ molecules, O₂ molecules and Cl₂ molecules.", "Our list of phases has no other structure of this formula, so none was compared.", "In a crystal of molecules, the gap in r²SCAN+rVV10 was typically 35 to 45% narrower than by G₀W₀ in our tests."], "values": {"formation_energy_eV_per_atom": -0.286, "energy_above_hull_meV_per_atom": 137, "cohesive_energy_eV_per_atom": 4.58, "band_gap_eV": 3.99, "gap_is_direct": true, "least_direct_gap_eV": 3.99, "density_g_per_cm3": 1.47, "volume_Å3_per_atom": 8.12, "magnetic_order": "none", "covalent_groups_of_non_metals_per_formula_unit": {"C13H19ClO3": 1}, "dimensions_of_bonding": 0, "is_polar": false, "nearest_neighbours_Å": {"H–O": 0.97, "C–H": 1.09, "C–O": 1.22, "C–C": 1.49, "C–Cl": 1.83}, "neighbours": {"C1": "1 H at 1.09 Å, 2 C at 1.51 and 1.52 Å (C–C–C 112°) and 1 Cl at 1.83 Å", "C2 and C10": "1 O at 1.22 Å and 2 C at 1.49 to 1.53 Å", "C3, C5, C8, C11 and C13": "2 H at 1.09 to 1.10 Å (106 to 109° apart) and 2 C at 1.50 to 1.54 Å (C–C–C 110 to 115°)", "C4": "4 C (2 at 1.53, 1 at 1.54 and 1 at 1.56 Å)", "C6 and C12": "3 H at 1.09 to 1.10 Å and 1 C at 1.49 to 1.54 Å", "C7": "1 H at 1.09 Å and 3 C (2 at 1.52 and 1 at 1.57 Å)", "C9": "1 O at 1.42 Å and 3 C (1 at 1.54, 1 at 1.56 and 1 at 1.57 Å)", "H1, H2, H3, H4, H5, H6, H7, H8, H9, H10, H11, H12, H13, H15, H16, H17, H18 and H19": "1 C at 1.09 to 1.10 Å", "H14": "1 O at 0.97 Å, facing 1 O at 2.06 Å (O–H···O 138°)", "O1 and O3": "1 C at 1.22 Å", "O2": "1 H at 0.97 Å and 1 C at 1.42 Å", "Cl": "1 C at 1.83 Å"}, "lowest_mixture_of_other_formulas": [{"formula": "CH4", "space_group": "I-43m", "share_of_atoms": 0.417, "formation_energy_eV_per_atom": -0.258, "structure_is_from": "the Materials Project"}, {"formula": "(H3O)Cl·2H2O", "space_group": "Cc", "share_of_atoms": 0.306, "formation_energy_eV_per_atom": -1.036, "structure_is_from": "the Materials Project"}, {"formula": "C", "share_of_atoms": 0.278}], "energy_above_that_mixture_meV_per_atom": 137}, "structure": {"cell": {"a": 8.009, "b": 8.152, "c": 10.759, "alpha": 103.38, "beta": 95.3, "gamma": 118.31}, "sites": [["C", "2i", 0.019, 0.3046, 0.2777], ["C", "2i", 0.0658, 0.7248, 0.1752], ["C", "2i", 0.0796, 0.4472, 0.661], ["C", "2i", 0.1045, 0.7092, 0.3127], ["C", "2i", 0.1476, 0.6579, 0.7397], ["C", "2i", 0.1633, 0.908, 0.4128], ["C", "2i", 0.1945, 0.4483, 0.2381], ["C", "2i", 0.2407, 0.8628, 0.135], ["C", "2i", 0.2725, 0.6631, 0.3273], ["C", "2i", 0.3539, 0.3976, 0.2492], ["C", "2i", 0.4024, 0.8134, 0.149], ["C", "2i", 0.4267, 0.3597, 0.1293], ["C", "2i", 0.4508, 0.8075, 0.2878], ["H", "2i", 0.0502, 0.4322, 0.5569], ["H", "2i", 0.0484, 0.9419, 0.3951], ["H", "2i", 0.0626, 0.3076, 0.3775], ["H", "2i", 0.1485, 0.4363, 0.1357], ["H", "2i", 0.1975, 0.4176, 0.6796], ["H", "2i", 0.1786, 0.8962, 0.5116], ["H", "2i", 0.1947, 0.8603, 0.0357], ["H", "2i", 0.1981, 0.6841, 0.8441], ["H", "2i", 0.2687, 0.7581, 0.7056], ["H", "2i", 0.3, 0.0302, 0.4089], ["H", "2i", 0.2955, 1.0109, 0.2012], ["H", "2i", 0.3059, 0.273, 0.0422], ["H", "2i", 0.3557, 0.6732, 0.0753], ["H", "2i", 0.3913, 0.6117, 0.4712], ["H", "2i", 0.4349, 0.2295, 0.7012], ["H", "2i", 0.4675, 0.0764, 0.8719], ["H", "2i", 0.5114, 0.2899, 0.1407], ["H", "2i", 0.5226, 0.5008, 0.1149], ["H", "2i", 0.51, 0.9529, 0.3589], ["O", "2i", 0.0977, 0.3672, 0.8965], ["O", "2i", 0.3221, 0.6808, 0.4619], ["O", "2i", 0.4192, 0.3917, 0.3543], ["Cl", "2i", 0.0609, 0.9453, 0.8222]], "relaxed_in": "r²SCAN+rVV10", "before_relaxation": {"source": "a measured one from the Crystallography Open Database", "space_group": "P-1", "cell": {"a": 8.109, "b": 8.319, "c": 11.023, "alpha": 103.8, "beta": 95.75, "gamma": 117.58}, "sites": [["C", "2i", 0.0208, 0.3085, 0.2781], ["C", "2i", 0.0626, 0.7184, 0.1772], ["C", "2i", 0.0761, 0.4456, 0.6609], ["C", "2i", 0.1036, 0.7055, 0.3127], ["C", "2i", 0.1442, 0.6532, 0.7379], ["C", "2i", 0.1622, 0.902, 0.4101], ["C", "2i", 0.1921, 0.4476, 0.2389], ["C", "2i", 0.2329, 0.8498, 0.1363], ["C", "2i", 0.2689, 0.6584, 0.3258], ["C", "2i", 0.3502, 0.396, 0.2482], ["C", "2i", 0.3947, 0.8037, 0.1516], ["C", "2i", 0.4157, 0.3515, 0.1286], ["C", "2i", 0.4439, 0.7985, 0.2881], ["H", "2i", 0.05, 0.4305, 0.568], ["H", "2i", 0.0593, 0.9312, 0.3955], ["H", "2i", 0.0616, 0.3225, 0.3705], ["H", "2i", 0.1494, 0.4363, 0.1474], ["H", "2i", 0.1818, 0.4197, 0.6799], ["H", "2i", 0.1841, 0.8977, 0.498], ["H", "2i", 0.1924, 0.8368, 0.045], ["H", "2i", 0.1932, 0.6774, 0.8301], ["H", "2i", 0.2501, 0.7408, 0.7071], ["H", "2i", 0.2802, 0.0016, 0.3984], ["H", "2i", 0.2812, 0.9842, 0.189], ["H", "2i", 0.3037, 0.2636, 0.056], ["H", "2i", 0.3544, 0.678, 0.088], ["H", "2i", 0.378, 0.621, 0.465], ["H", "2i", 0.4571, 0.2393, 0.7062], ["H", "2i", 0.4901, 0.0978, 0.8654], ["H", "2i", 0.4924, 0.2915, 0.1413], ["H", "2i", 0.4937, 0.4704, 0.1102], ["H", "2i", 0.4989, 0.9288, 0.3503], ["O", "2i", 0.0994, 0.3689, 0.8919], ["O", "2i", 0.3198, 0.6781, 0.4588], ["O", "2i", 0.4187, 0.3929, 0.3503], ["Cl", "2i", 0.0598, 0.9354, 0.8207]]}}, "measured": ["Measured at 173 K: a = 8.109 Å, b = 8.319 Å, c = 11.023 Å, α = 103.80°, β = 95.75° and γ = 117.58° (Ressault et al., Organic letters, 2012; COD 1503556). The relaxed volume is 5.8% smaller. In the measured cell, the relaxed fractional coordinates put every atom but H within 0.11 Å of its measured place, and every H within 0.25 Å. A measured place of H is often rough, above all where it was found with X-rays, which hardly see H and put it too near the atom that it is bonded to."], "notes_on_the_results": {"notes": ["DFT reaches this structure both by itself and after a learned potential has taken the relaxation's first steps. No distortion of lower symmetry was looked for, except any that an order of spins or orbitals brings, so the crystal may be unstable against one.", "Its volume ends 6% smaller than in the measured structure from which it began. The calculation leaves out thermal and zero-point expansion.", "The strongest bonds, judged by their lengths, form separate C₁₃H₁₉O₃Cl groups, and the shortest contact between those is H–H at 2.00 Å. Between atoms other than H it is O–O at 3.02 Å.", "No moments survive from a start with parallel spins.", "The band gap is direct, at the zone-boundary point k = (0.5, −0.5, 0). The conduction bands are as low at a point near k = (0.27, −0.27, 0.08), to within 0.01 eV. Here k is in the reciprocal axes of the conventional cell."]}, "run_times": {"relaxation_and_ground_state": ["The learned potential PET-MAD, first guess at the structure, which DFT may not use (72 atoms): 63 s on 4 vCPUs (AMD EPYC).", "r²SCAN+rVV10 single point, 2 runs (72 atoms, 18 k-points, spin-polarised): 15 to 22 s each on 16 vCPUs (Intel Xeon).", "r²SCAN+rVV10 relaxation, 3 runs (72 atoms): from 28 s (12 k-points, 10 steps) to 54 s (80 k-points, 2 steps) on 16 vCPUs (Intel Xeon), summing to 2.1 min.", "r²SCAN+rVV10 single point with band energies, 2 runs (72 atoms, 18 k-points): 29 s (bands at 52 k-points) and 38 s (bands at 98 k-points) on 16 vCPUs (Intel Xeon).", "Together these used 66 vCPU-minutes."]}}